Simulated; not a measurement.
{"formula": "ScAlTeO6", "space_group": "P-31c", "property": "doping limits", "method": {"name": "r²SCAN supercells of the charged native defects, at one k-point, corrected for their size, and set against HSE06's band edges", "program": "VASP 6.6.1, with our DFT code for the band edges and the permittivity, and pydefect 0.10.1 for the correction", "known_error": "Where two crystals' limits differed by 0.75 eV or more, the one with the lower value had reached the higher measured carrier density in 26 of 26 p-type pairs, mostly against three oxides, and 36 of 47 n-type ones, and in wide gaps the limits can be too hopeful by 0.7 eV or more."}, "notes": ["The limits are from vacancies of Sc, Al, Te and O; the vacancy of a whole TeO₆ ion; interstitial Sc, Al, Te and O; the antisites O on Sc, O on Al, O on Te, Sc on O, Al on O, Te on O, Te on Sc, Te on Al, Sc on Te and Al on Te. Net charges are in brackets, with any spin. With its electrons paired, each is taken at its usual charges, or, if it has none, at growing charges of both signs, up to one that is too great for it, and beyond 4 only as far as its ions' full charges lead. Unpaired electrons are tried where one of those states has a level for them. A listed state needn't be the defect's stable one anywhere in the gap, and at a high charge may include carriers that the host traps beside it. No molecular ion was calculated as an interstitial. The supercell has 72 atoms, and its images lie 9.9 Å apart. There, at one mean-value k-point, away from Γ, VASP relaxed 148 defect structures with PBEsol, and then, with r²SCAN, each defect's best at each charge that it held. A relaxation stops, often at its first step in the second functional, once it is predicted to gain under 4 meV more in the first or 8 meV in the second, and that gain is counted. One that runs out of steps may have up to 50 meV left. The size correction (after Kumagai and Oba) uses a static permittivity of 13.3 to 13.4 by axis.", "A limit is the Fermi level at which the first of these native defects costs nothing, and says nothing of whether a dopant dissolves or is shallow.", "The remaining notes are on the crystal's structure and ground state.", "The gap in r²SCAN is typically 20 to 30% too narrow, by our tests."], "caution": "Some of these results are doubtful; see the notes after them.", "values": {"host_band_gap_eV": 5.29, "p_type_limit_above_valence_band_eV": 1.55, "n_type_limit_below_conduction_band_eV": 1.39, "growth_for_these_limits": "the best for each doping", "are_only_lower_bounds": true}, "structure": {"cell": {"a": 4.957, "c": 9.149}, "sites": [["Sc", "2b", 0, 0, 0], ["Al", "2c", "1/3", "2/3", 0.25], ["Te", "2d", "2/3", "1/3", 0.25], ["O", "12i", 0.0026, 0.355, 0.1361]], "relaxed_in": "r²SCAN", "starting_structure": "a calculated one from the Alexandria database"}, "ground_state": {"method": "r²SCAN", "program": "our DFT code", "energy_above_hull_meV_per_atom": 24, "magnetic_order": "none"}, "notes_on_the_results": {"notes": ["Aligned by the mean electrostatic potential, HSE06's valence-band top lies 0.84 eV below r²SCAN's, and its conduction-band bottom 0.46 eV above r²SCAN's, whose gap is 3.99 eV with the supercell's settings. These values leave out spin–orbit coupling, which hardly changes the ground state's gap. The chemical potentials are bounded by the crystal's competing phases, calculated in our DFT code with r²SCAN at 0 K, and by O₂ at 1000 K and 1 bar, with free energies from CODATA and the NIST-JANAF tables. Any lower form of its own formula is ignored. These energies put the crystal 24 meV per atom above its competing phases of other formulas, which is within the functional's error, so it is taken as level with them, which narrows the chemical potentials' range or fixes them.", "p-type limit: 1.55 eV, counted from the valence-band top into the gap. With the Fermi level there, Te on Al (3+) costs nothing. This is with chemical potentials, counted from the elements at 0 K, of −8.10 eV for Sc, −6.68 eV for Al, −1.47 eV for Te and −1.10 eV for O, in equilibrium with O₂ gas at 1000 K and 1 bar, solid Al₂TeO₆ (structure by analogy), solid Sc₂TeO₆ from the Materials Project and solid Sc₆TeO₁₂ (structure by analogy). The limit depends on how stable solid Al₂TeO₆ and solid Sc₆TeO₁₂ really are, for which only a predicted structure was used.", "In that growth, with the Fermi level at the valence-band top, the formation energies, in the order in which the donors would pin it, are −4.65 eV for Te on Al (3+), −4.58 eV for interstitial Al (3+), −4.27 eV for Te on Sc (3+), −2.43 eV for Te on Sc (2+, spin 1/2), −3.28 eV for interstitial Sc (3+), −6.34 eV for Te on O (6+), −5.10 eV for Te on O (5+, spin 1/2), −0.93 eV for Te on Sc (+), −1.85 eV for the O vacancy (2+), −3.54 eV for Te on O (4+), −1.70 eV for Te on Al (2+, spin 1/2), −4.08 eV for Al on O (5+), −2.93 eV for Al on O (4+, spin 1/2), −4.37 eV for interstitial Te (6+), −3.69 eV for the TeO₆ vacancy (6+), −1.11 eV for interstitial Al (2+, spin 1/2), −2.67 eV for interstitial Te (5+, spin 1/2), −1.60 eV for Al on O (3+), −2.66 eV for Sc on O (5+), −1.71 eV for Sc on O (4+, spin 1/2), −1.47 eV for interstitial Te (4+), −0.61 eV for Sc on O (3+), −0.23 eV for Te on O (3+, spin 1/2), −0.13 eV for interstitial Sc (2+, spin 1/2), 0.23 eV for the O vacancy (+, spin 1/2), 0.80 eV for interstitial Te (3+, spin 1/2), 1.71 eV for Al on O (2+, spin 1/2), 0.91 eV for Te on Al (+), 2.49 eV for Sc on O (2+, spin 1/2), 6.05 eV for O on Sc (4+, spin 3/2), 3.17 eV for Te on O (2+), 6.52 eV for O on Sc (3+, spin 1), 7.59 eV for O on Te (3+, spin 3/2), 6.13 eV for O on Al (2+, spin 1/2), 7.23 eV for O on Sc (2+, spin 3/2), 8.14 eV for O on Te (2+, spin 1), 4.86 eV for Al on O (+), 4.94 eV for Sc on O (+), 6.30 eV for Te on O (+, spin 1/2), 6.82 eV for O on Al (+, spin 1), 8.10 eV for O on Sc (+, spin 1) and 9.66 eV for O on Te (+, spin 1/2). Te on Al (3+) has 6 O at 1.91 Å, where Al had 6 O at 1.90 Å.", "n-type limit: 1.39 eV, counted from the conduction-band bottom into the gap. With the Fermi level there, Al on Te (3−) and the Al vacancy (3−) cost nothing. This is with chemical potentials, counted from the elements at 0 K, of −8.04 eV for Sc, −6.61 eV for Al, −0.70 eV for Te and −1.25 eV for O, in equilibrium with solid Al₂TeO₆ (structure by analogy), solid Sc₂TeO₆ from the Materials Project and solid Sc₂Te₅O₁₃ from the Materials Project. The limit depends on how stable solid Al₂TeO₆ really is, for which only a predicted structure was used.", "In that growth, with the Fermi level at the conduction-band bottom, the formation energies, in the order in which the acceptors would pin it, are −4.16 eV for Al on Te (3−), −4.16 eV for the Al vacancy (3−), −3.51 eV for Sc on Te (3−), −2.71 eV for the Sc vacancy (3−), −0.95 eV for Al on Te (2−, spin 1/2), −2.72 eV for the Te vacancy (6−), −0.87 eV for the Te vacancy (5−, spin 1/2), −0.79 eV for O on Al (5−), −0.28 eV for O on Al (3−), −0.17 eV for Sc on Te (2−, spin 1/2), −0.30 eV for O on Al (4−, spin 1/2), 0.78 eV for the Sc vacancy (2−, spin 1/2), 0.96 eV for interstitial O (2−), 2.47 eV for O on Te (4−), 2.11 eV for O on Sc (3−), 1.73 eV for O on Al (2−, spin 1/2), 4.12 eV for O on Te (3−, spin 1/2), 2.84 eV for O on Sc (2−, spin 1/2), 5.96 eV for Te on O (4−), 5.65 eV for Sc on O (3−), 6.69 eV for Te on O (3−, spin 1/2), 2.90 eV for interstitial O (−, spin 1/2), 6.68 eV for Sc on O (2−, spin 1/2), 6.78 eV for O on Te (2−, spin 1), 6.83 eV for Te on O (2−), 4.65 eV for O on Al (−), 5.46 eV for O on Sc (−, spin 1), 6.25 eV for Al on O (−), 7.19 eV for Sc on O (−), 8.03 eV for Te on O (−, spin 1/2) and 9.62 eV for O on Te (−, spin 1/2). For Al on O (3−) there is only a rough estimate from PBEsol, by which it would pin the Fermi level later. Al on Te (3−) has 6 O at 1.91 Å, where Te had 6 O at 1.92 Å.", "HSE06 often falls short in a gap this wide. DD-RSH-CAM, a hybrid whose exact exchange follows the crystal's screening in r²SCAN, puts the band edges 7.2 eV apart, by our DFT code and without spin–orbit coupling. In oxides that is often 0.5 eV or more too wide. With its edges in place of HSE06's, the same defects would give a p-type limit of 2.66 eV and an n-type limit of 2.14 eV. In our tests on four oxides and nitrides, published n-type limits lay within about 0.2 eV of DD-RSH-CAM's, and three p-type ones between the two hybrids'.", "O on Al (3+), O on Te (4+), Te on O (8+), Te on O (7+) and the Al vacancy (2−) are left out, since each doesn't hold that charge here, and takes electrons from the valence band or from distant atoms. O on Sc (5−), O on Te (8−) and O on Te (7−) are left out, since each doesn't hold that charge here, and gives electrons to the conduction band or to distant atoms. O on Sc (4−) and O on Te (6−) are left out, since each gave no energy, so a limit may in truth lie deeper in the gap. Whether a defect holds a charge was tested only in PBEsol or r²SCAN, so a state that is left out might be held with the Fermi level between r²SCAN's band edge and HSE06's. One of the runs for each of O on Sc (2+, spin 3/2), O on Sc (5−), O on Al (5−), O on Te (8−) and Sc on O (3−) gave no usable energy, so a cheaper form may have been missed."]}, "run_times": {"this_property": ["Our DFT code, r²SCAN single point (18 atoms, 75 k-points): 7 s on 4 vCPUs (AMD EPYC).", "Our DFT code, HSE06 single point with band energies (18 atoms, 32 k-points, bands at 3 k-points): 35 s on 16 vCPUs (AMD EPYC).", "Our DFT code, r²SCAN single point with band energies (18 atoms, 144 k-points, bands at 4 k-points): 12 s on 4 vCPUs (AMD EPYC).", "Our DFT code, r²SCAN DFPT Γ-point phonons, permittivity and Born charges with their ground state (18 atoms, 75 k-points, further k-points of its own for the field's response): 35 s on 16 vCPUs (AMD EPYC).", "pydefect, finite-size charge corrections, 227 runs: 1 to 3 s each on 4 vCPUs, summing to 8.3 min.", "Our DFT code, r²SCAN DFPT permittivity and Born charges with their ground state (18 atoms, 75 k-points, further k-points of its own for the field's response): 13 s on 16 vCPUs (AMD EPYC).", "Our DFT code, RPA@r²SCAN dielectric matrix at one q-point with its ground state (18 atoms, 4 k-points, 812 empty bands, 150 eV screening cutoff): 11 s on 16 vCPUs (AMD EPYC).", "Our DFT code, DD-RSH-CAM single point (18 atoms, 32 k-points): 19 s on 16 vCPUs (Intel Xeon).", "Our DFT code, DD-RSH-CAM's screened stand-in single point with band energies (18 atoms, 32 k-points, bands at 3 k-points): 35 s on 16 vCPUs (AMD EPYC).", "Its runs, timed or not, include those on the perfect crystal, and any on an element, but not those behind its hull of competing phases."]}}